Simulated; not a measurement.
{"series": "F on C's site in different crystals", "what_changes": "the host, in order of its band gap", "about": "These values are gathered from the members' own records, and the series may have further members that aren't given here. A pair of members is compared in the methods that have both. The methods disagree on it if two put it in opposite orders, each by more than any stated margin, and it's otherwise too close to tell if one is within that margin. Signs are counted likewise. A percentage is null where the mean size is within the margin. Agreement between methods doesn't show that they're right.", "quantities": [{"quantity": "the donor level, at which it stops being positive, in eV below the conduction-band bottom", "methods_and_checks": ["Each member is one guest atom in a supercell at one k-point, corrected for the cell's size, and usually by a larger cell in r²SCAN, which in narrow gaps has four. With VASP its structures were searched for in PBEsol and relaxed in r²SCAN, with rVV10 where that is named. The hybrids HSE06 and DD-RSH-CAM, in our DFT code, start mainly from those and from each other's, and r²SCAN's levels are set against HSE06's band edges, so the three aren't independent. Spin–orbit coupling is left out. Where an element has several sites, members may be on different ones. A value that isn't settled is left out, and the members' own records have further doubts. On 104 measured levels r²SCAN was 14% of the gap off on average, which passed our mark. It missed on 3d metals on a site and in Ge. On 105 measured levels HSE06 was 13% of the gap off on average, which passed our mark. It missed on 3d metals on a site, on interstitials and in Ge. On 98 measured levels DD-RSH-CAM was 16% of the gap off on average, which passed our mark. It missed on 3d metals on a site, on interstitials, in Ge, on single acceptors, on interstitial hydrogen and on 3d metals. The tests of the method as it's run here weren't blind: the calculation, and our rules for which values count, were refined after results on those cases had been seen, though nothing was fitted to them. In earlier blind tests against measurement, all three passed our mark on hydrogen and missed it on single donors, and r²SCAN passed it on 3d metals and missed it on single acceptors. A level in the gap is never negative, so the tally of signs says nothing here."], "members": [{"member": "SiC (F-43m)", "note": "A hydrogen-like model gives it in each method. It was also given starting structures that our other runs suggested, which other members may have lacked.", "r²SCAN": 0.04, "HSE06": 0.04, "DD-RSH-CAM": 0.04}, {"member": "SiC (P6_3mc)", "r²SCAN": 0.39, "HSE06": 0.41, "DD-RSH-CAM": 0.49}, {"member": "B4C (Cm)", "note": "It is (+1/−1) in each method.", "r²SCAN": 1.97, "HSE06": 2.06, "DD-RSH-CAM": 2.19}, {"member": "C (Fd-3m)", "r²SCAN": 4.11, "HSE06": 4.11, "DD-RSH-CAM": 4.23}], "agreement": {"margin": 0.05, "all methods": {"on_each_member's_sign": {"agree": 3, "disagree": 0, "too_close_to_tell": 1}, "on_each_pair's_order": {"agree": 6, "disagree": 0}}, "HSE06 against r²SCAN": {"on_each_member's_sign": {"agree": 3, "disagree": 0, "too_close_to_tell": 1}, "on_each_pair's_order": {"agree": 6, "disagree": 0}, "mean_difference": 0.0275, "mean_absolute_difference_as_percent_of_the_mean_size": 1.7, "mean_absolute_difference_in_changes_between_members_as_percent_of_their_mean_size": 2.1}, "DD-RSH-CAM against r²SCAN": {"on_each_member's_sign": {"agree": 3, "disagree": 0, "too_close_to_tell": 1}, "on_each_pair's_order": {"agree": 6, "disagree": 0}, "mean_difference": 0.11, "mean_absolute_difference_as_percent_of_the_mean_size": 6.8, "mean_absolute_difference_in_changes_between_members_as_percent_of_their_mean_size": 4.9}}}, {"quantity": "the acceptor level, at which it turns negative, in eV above the valence-band top", "methods_and_checks": ["Each member is one guest atom in a supercell at one k-point, corrected for the cell's size, and usually by a larger cell in r²SCAN, which in narrow gaps has four. With VASP its structures were searched for in PBEsol and relaxed in r²SCAN, with rVV10 where that is named. The hybrids HSE06 and DD-RSH-CAM, in our DFT code, start mainly from those and from each other's, and r²SCAN's levels are set against HSE06's band edges, so the three aren't independent. Spin–orbit coupling is left out. Where an element has several sites, members may be on different ones. A value that isn't settled is left out, and the members' own records have further doubts. On 104 measured levels r²SCAN was 14% of the gap off on average, which passed our mark. It missed on 3d metals on a site and in Ge. On 105 measured levels HSE06 was 13% of the gap off on average, which passed our mark. It missed on 3d metals on a site, on interstitials and in Ge. On 98 measured levels DD-RSH-CAM was 16% of the gap off on average, which passed our mark. It missed on 3d metals on a site, on interstitials, in Ge, on single acceptors, on interstitial hydrogen and on 3d metals. The tests of the method as it's run here weren't blind: the calculation, and our rules for which values count, were refined after results on those cases had been seen, though nothing was fitted to them. In earlier blind tests against measurement, all three passed our mark on hydrogen and missed it on single donors, and r²SCAN passed it on 3d metals and missed it on single acceptors. A level in the gap is never negative, so the tally of signs says nothing here."], "members": [{"member": "SiC (F-43m)", "note": "None is counted, though there may be one, in each method. It was also given starting structures that our other runs suggested, which other members may have lacked."}, {"member": "SiC (P6_3mc)", "r²SCAN": 3.06, "HSE06": 2.98, "DD-RSH-CAM": 3.1}, {"member": "B4C (Cm)", "note": "It is (+1/−1) in each method.", "r²SCAN": 1.83, "HSE06": 1.75, "DD-RSH-CAM": 1.83}, {"member": "C (Fd-3m)", "r²SCAN": 3.63, "HSE06": 3.5, "DD-RSH-CAM": 3.65}], "agreement": {"margin": 0.05, "all methods": {"on_each_member's_sign": {"agree": 3, "disagree": 0}, "on_each_pair's_order": {"agree": 3, "disagree": 0}}, "HSE06 against r²SCAN": {"on_each_member's_sign": {"agree": 3, "disagree": 0}, "on_each_pair's_order": {"agree": 3, "disagree": 0}, "mean_difference": -0.0967, "mean_absolute_difference_as_percent_of_the_mean_size": 3.4, "mean_absolute_difference_in_changes_between_members_as_percent_of_their_mean_size": 2.8}, "DD-RSH-CAM against r²SCAN": {"on_each_member's_sign": {"agree": 3, "disagree": 0}, "on_each_pair's_order": {"agree": 3, "disagree": 0}, "mean_difference": 0.02, "mean_absolute_difference_as_percent_of_the_mean_size": 0.7, "mean_absolute_difference_in_changes_between_members_as_percent_of_their_mean_size": 2.2}}}, {"quantity": "formation energy from the elements at 0 K, with the Fermi level in mid-gap, in eV", "methods_and_checks": ["The guest comes from its element at 0 K, and any atom that it replaces returns to its own, so no compound limits their chemical potentials. The Fermi level is in the middle of HSE06's gap, and each method has its own lowest charge there. The elements have r²SCAN's structures and magnetic orders in each method, but for weak moments and moves worth under 0.05 eV, and any change that r²SCAN found in a larger supercell is added in each. Unless it's noted otherwise, the r²SCAN and rev-vdW-DF2 values are VASP's, shifted by our DFT code's difference from it on single points in r²SCAN. The HSE06 value comes from the same code and supercells as its levels, with no dispersion forces. The rev-vdW-DF2 value comes from single points in VASP on r²SCAN's structures and spins, at each charge within 0.5 eV of the lowest in r²SCAN. HSE06's and rev-vdW-DF2's formation energies haven't been checked against measurements."], "members": [{"member": "SiC (F-43m)", "note": "The charge in mid-gap is +3 in r²SCAN, +2 in HSE06, +2 in rev-vdW-DF2. It was also given starting structures that our other runs suggested, which other members may have lacked.", "r²SCAN": 0.15, "HSE06": 0.43, "rev-vdW-DF2": 0.06}, {"member": "SiC (P6_3mc)", "r²SCAN": 1.16, "HSE06": 1.32, "rev-vdW-DF2": 1.02}, {"member": "B4C (Cm)", "r²SCAN": 1.25, "HSE06": 1.34, "rev-vdW-DF2": 1.04}, {"member": "C (Fd-3m)", "r²SCAN": 6.73, "HSE06": 7.3, "rev-vdW-DF2": 7.15}], "agreement": {"margin": 0.1, "all methods": {"on_each_member's_sign": {"agree": 3, "disagree": 0, "too_close_to_tell": 1}, "on_each_pair's_order": {"agree": 5, "disagree": 0, "too_close_to_tell": 1}}, "HSE06 against r²SCAN": {"on_each_member's_sign": {"agree": 4, "disagree": 0}, "on_each_pair's_order": {"agree": 5, "disagree": 0, "too_close_to_tell": 1}, "mean_difference": 0.275, "mean_absolute_difference_as_percent_of_the_mean_size": 11.8, "mean_absolute_difference_in_changes_between_members_as_percent_of_their_mean_size": 7.9}, "rev-vdW-DF2 against r²SCAN": {"on_each_member's_sign": {"agree": 3, "disagree": 0, "too_close_to_tell": 1}, "on_each_pair's_order": {"agree": 5, "disagree": 0, "too_close_to_tell": 1}, "mean_difference": -0.005, "mean_absolute_difference_as_percent_of_the_mean_size": 9.3, "mean_absolute_difference_in_changes_between_members_as_percent_of_their_mean_size": 9.8}}}]}